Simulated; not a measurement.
{"formula": "BaTa4O6", "space_group": "P4/mmm", "property": "surface energy and work function", "of": {"face": "(1 0 1)", "terminations": ["TaO2, with TaO2 at 0.94 Å and BaTa at 1.86 Å beneath it as cut", "TaO2, with BaTa at 0.92 Å beneath it as cut"]}, "method": {"name": "r²SCAN on a slab", "program": "dft", "known_error": "In our r²SCAN tests, work functions were 0.2 eV too low on average and up to 0.7 (37 faces of 16 crystals), and five elements' mean surface energies within 21% of measurement; compounds' are untested."}, "notes": ["Those differ slightly, which adds to the error of any difference between the runs, and can by itself fail a check.", "The surface stress is rough: in our test on one face of a metal, it went from 0.8 to 1.9 N/m with the mesh and the thickness.", "The slab's two sides differ, so its energy and stress are their means, and any pair of numbers is in the order of the terminations.", "The slab is bare and stoichiometric. A learned potential (PET-OMat) chose its cut and starting positions, from which r²SCAN relaxed it, with its middle held. A reconstruction may have been missed, and no other thickness was tried.", "The values leave out spin–orbit coupling."], "caution": "Some of these results are doubtful; see the notes after them.", "values": {"mean_surface_energy_J_per_m2": 1.94, "work_function_eV": [3.51, 2.86], "mean_tensile_surface_stress_averaged_over_directions_N_per_m": 1.5, "outer_atoms_move_out_from_slab_middle_A": [{"Ta": -0.16, "O": 0.05}, {"O": {"least": -0.19, "greatest": 0.13}, "Ta": -0.14}]}, "structure": {"cell": {"a": 4.182, "c": 8.185}, "sites": [["Ba", "1a", 0, 0, 0], ["Ta", "2e", 0, 0.5, 0.5], ["Ta", "2h", 0.5, 0.5, 0.2553], ["O", "1b", 0, 0, 0.5], ["O", "1c", 0.5, 0.5, 0], ["O", "4i", 0, 0.5, 0.2411]], "relaxed_in": "r²SCAN", "starting_structure": "a calculated one from the Alexandria database", "slab": {"atoms": 33, "thickness_A": 11.2, "surface_cell": {"a": 4.18, "b": 9.19, "gamma": 90.0}}}, "ground_state": {"method": "r²SCAN", "program": "dft", "energy_above_hull_meV_per_atom": 18, "magnetic_order": "none"}, "notes_on_the_results": {"notes": ["The final run, on a finer mesh than the relaxation's, leaves forces of up to 0.09 eV/Å, so the moves are rough.", "The cut breaks 13.0 Ta–O (2.09 to 2.12 Å), 10.4 Ba–O (2.87 to 2.96 Å) and 10.4 Ta–Ta (2.90 to 2.96 Å) bonds per nm², for the two new faces together.", "Another cut of this face gives 1.88 J/m², as the mean of its two sides."]}, "run_times": {"this_property": ["The learned potential PET-OMat, first guess at the structure, which DFT may not use (11 atoms): 9 s on 4 vCPUs (Intel Xeon).", "The learned potential PET-OMat, screening and relaxations of candidate slabs, 3 runs (at most 112 atoms): from 21 s (1 face) to 3.0 min (12 faces) on 16 vCPUs, summing to 4.7 min.", "r²SCAN relaxation in a fixed cell (22 atoms, 81 k-points, cell with vacuum, 5 steps): 5.8 min on 4 vCPUs (Intel Xeon 6975P-C).", "r²SCAN single point (22 atoms, 169 k-points, cell with vacuum): 41 s on 16 vCPUs (Intel Xeon).", "r²SCAN single point, 2 runs (11 atoms): 14 s (1,352 k-points) and 42 s (1,456 k-points) on 4 vCPUs.", "r²SCAN relaxation in a fixed cell, 3 runs (33 atoms, cell with vacuum): from 74 s (45 k-points, 7 steps) to 97 s (36 k-points, 9 steps) on 16 vCPUs (Intel Xeon), summing to 4.2 min.", "r²SCAN single point, 4 runs: from 29 s (11 atoms, 1,404 k-points) to 1.7 min (33 atoms, 78 k-points, cell with vacuum) on 16 vCPUs (Intel Xeon), summing to 3.8 min.", "Together these used 4.0 vCPU-hours.", "These runs were for 4 cuts of its faces together."]}}